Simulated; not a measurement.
{"formula": "K2Zn(H2P2O7)2·2H2O", "space_group": "P-1", "property": "point defect", "of": {"defect": "interstitial K"}, "method": {"name": "HSE06 supercell at one k-point, with the atoms held where r²SCAN left them after a search in PBEsol, and corrected for its size", "program": "VASP 6.6.1, with our DFT code for the band gap and the permittivities, and pydefect 0.10.1 for the correction"}, "notes": ["Charges from +1 to −1 were calculated, in a supercell of 93 atoms whose images lie 9.6 Å apart. There, at one mean-value k-point, away from Γ, VASP relaxed seven defect structures with PBEsol, and then, with r²SCAN, the best at each charge that the defect held. A relaxation stops, often at its first step in the second functional, once it is predicted to gain under 4 meV more in the first or 8 meV in the second, and that gain is counted. One that runs out of steps may have up to 50 meV left. The size correction (after Kumagai and Oba) uses a static permittivity of 5.1 to 6.6 by axis.", "The remaining notes are on the crystal's structure and ground state.", "The gap in r²SCAN is typically 20 to 30% too narrow, by our tests."], "caution": "Some of these results are doubtful; see the notes after them.", "structure": {"cell": {"a": 6.835, "b": 7.364, "c": 7.549, "alpha": 80.39, "beta": 72.46, "gamma": 82.96}, "sites": [["K", "2i", 0.3898, 0.7611, 0.2008], ["Zn", "1a", 0, 0, 0], ["H", "2i", 0.113, 0.3133, 0.7837], ["H", "2i", 0.1278, 0.1747, 0.642], ["H", "2i", 0.2508, 0.4529, 0.0315], ["H", "2i", 0.4477, 0.2259, 0.4266], ["P", "2i", 0.179, 0.2232, 0.2539], ["P", "2i", 0.2502, 0.6873, 0.7409], ["O", "2i", 0.0487, 0.2084, 0.7657], ["O", "2i", 0.0626, 0.7345, 0.6484], ["O", "2i", 0.2079, 0.1046, 0.1027], ["O", "2i", 0.2432, 0.8242, 0.8697], ["O", "2i", 0.2417, 0.488, 0.8317], ["O", "2i", 0.2661, 0.1433, 0.413], ["O", "2i", 0.2671, 0.4153, 0.1639], ["O", "2i", 0.4343, 0.7099, 0.5591]], "relaxed_in": "r²SCAN", "starting_structure": "a measured one from the Crystallography Open Database"}, "values": {"host_band_gap_eV": 7.13, "stable_charges": null, "transition_levels": null}, "ground_state": {"method": "r²SCAN", "program": "our DFT code", "energy_above_hull_meV_per_atom": 0, "magnetic_order": "none"}, "notes_on_the_results": {"notes": ["VASP then ran HSE06 on three of the defect's structures and on the perfect cell, with the atoms held. Those are the states that were stable in r²SCAN or might become so, and the hybrid hasn't tested any other charge. The valence-band top is the perfect cell's highest level, moved by r²SCAN's step from its k-point to the true top, and the gap of 7.1 eV is HSE06's by our DFT code.", "The study in r²SCAN has these doubts. At a charge of 0 the electron is loosely trapped. In our tests such ones came out up to 1.1 eV deeper than in HSE06, so that charge's energy and levels aren't settled. A charge more negative than 0 would be unusual for this defect, and isn't counted. Whether a charge more negative than 0 is stable isn't known, since that turns on an energy that this method can't give. The hybrid ran only on its structures, so a level beside a charge of −1 isn't settled here either.", "As the Fermi level rises through the gap, the defect's charge seems to go from +1 to −1. (+1/−1) isn't settled, and came out 5.75 eV above the valence-band top and 1.38 eV below the conduction-band bottom. It takes more than one electron at once (negative U), and there the charge 0 lies 0.56 eV higher.", "Counting from the valence-band top, the study from r²SCAN's energies, in the same gap, has (+1/0) at 4.98 eV; (0/−1) unsettled at 6.39 eV. That study's energy at a charge of 0 isn't plain r²SCAN's, whose self-interaction tends to spread a carrier. The trapped electron's energy is taken from its orbital, as calculated in the same structure without that carrier. Not all of that study's levels are settled.", "At a charge of +1, it has 8 O at 2.63 to 3.12 Å, 4 H at 2.67 to 2.86 Å and 2 P at 3.04 to 3.13 Å. At a charge of −1, it has 7 O at 2.60 to 3.03 Å and 2 H at 2.76 to 2.98 Å, and one H atom has moved 2.6 Å away from it.", "With self-interaction taken out, the study in r²SCAN traps an electron 2.15 eV from the conduction-band bottom, at a charge of 0. Methods can differ by half an eV or more on such a carrier, even on one structure.", "At a charge of −1 the defect has more electrons than its kind usually holds. The extra electrons may be trapped on the host's atoms beside it, and no run shows whether they would be lower if trapped far away.", "Only its likeliest places were calculated, so a lower one may have been missed. At a charge of −1 it has pushed one H so far that it may have taken that atom's site, and left that atom as the interstitial. The two may then cost less apart. Only the nearest neighbours are listed, so longer bonds may be left out.", "HSE06 often makes so wide a gap too narrow, by a few tenths of an eV or, in the widest, by over 2 eV, so levels may lie further from one edge or both than is given, and one just inside the true gap may be missed."], "on_the_method": {"known_error": "This sort of defect wasn't checked systematically, but donors' levels deeper than 0.1 eV were 0.3 eV from measured ones on average, and anion vacancies' 0.5 eV."}}, "run_times": {"this_property": ["Our DFT code, r²SCAN single point (31 atoms, 36 k-points): 9 s on 16 vCPUs (AMD EPYC).", "Our DFT code, HSE06 single point with band energies (31 atoms, 3×3×3 k-mesh, bands at 1 k-point): 2.9 min on 16 vCPUs (AMD EPYC).", "Our DFT code, r²SCAN single point with band energies (31 atoms, 60 k-points, bands at 4 k-points): 11 s on 16 vCPUs (AMD EPYC).", "Our DFT code, r²SCAN DFPT Γ-point phonons, permittivity and Born charges with their ground state (31 atoms, 36 k-points, further k-points of its own for the field's response): 97 s on 16 vCPUs (AMD EPYC).", "pydefect, finite-size charge corrections, 17 runs: 2 to 4 s each on 4 vCPUs (AMD EPYC), summing to 49 s.", "Its runs, timed or not, include those on the perfect crystal, and the semilocal search for the defect's structures."]}}